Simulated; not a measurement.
{"formula": "CsGa(SeO4)2", "space_group": "C2/m", "property": "spin–orbit splittings at the band edges", "method": {"name": "r²SCAN with spin–orbit coupling", "program": "dft", "known_error": "In our tests on 11 semiconductors with no atom heavier than tellurium, r²SCAN's split-off energies were typically 5% under the measured ones (in Carrier and Wei, arXiv:cond-mat/0403409), while its gaps are usually too narrow, and its spin splittings have had only one test against measurement (Sakano et al., arXiv:1205.3005)."}, "notes": ["The bands, and so the gap, were made self-consistent with spin–orbit coupling, with no atom moved.", "The crystal has an inversion, which with time reversal keeps every level twofold, so no band's spins are split.", "Coordinates of k are in the reciprocal axes of the conventional cell.", "The remaining notes are on the crystal's structure and ground state.", "The gap in r²SCAN is typically 20 to 30% too narrow, by our tests."], "values": {"r²SCAN_gap_without_the_coupling_eV": 3.79, "r²SCAN_gap_with_the_coupling_eV": 3.79, "valence_top_at": "zone-boundary point k = (1, 0, 0)", "conduction_bottom_at": "Γ", "valence_spin_splitting_meV": 0, "valence_spin_splitting_coefficient_α_eV_Å": 0, "conduction_spin_splitting_meV": 0, "conduction_spin_splitting_coefficient_α_eV_Å": 0}, "structure": {"cell": {"a": 8.317, "b": 5.388, "c": 8.792, "beta": 96.78}, "sites": [["Cs", "2a", 0, 0, 0], ["Ga", "2c", 0, 0, 0.5], ["Se", "4i", 0.3781, 0, 0.6773], ["O", "4i", 0.2352, 0, 0.5307], ["O", "4i", 0.3187, 0, 0.8457], ["O", "8j", -0.0049, 0.2527, 0.6631]], "relaxed_in": "r²SCAN", "starting_structure": "a calculated one from the Open Quantum Materials Database"}, "ground_state": {"method": "r²SCAN", "program": "dft", "energy_above_hull_meV_per_atom": 0, "magnetic_order": "none"}, "notes_on_the_results": {"notes": ["Without the coupling, neither edge is a threefold level that lies clear of the other bands, so no split-off energy is given."]}, "run_times": {"this_property": ["r²SCAN+SOC single point with band energies (12 atoms, 50 k-points, with a search for the band edges over many further k-points): 5 s on 16 vCPUs (AMD EPYC)."]}}